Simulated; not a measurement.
{"title": "The resistivity that dilute Mg adds to RhAl", "method": "Plane-wave PAW DFT in our DFT code, at 570 eV with a Fermi–Dirac smearing of 0.1 eV. In a small cell of 64 sites, r²SCAN relaxed each defect from one or more shaken starts with no symmetry, and the lowest end was searched for lower electronic and magnetic states in each functional but LAK, which is run without spin, and only where r²SCAN finds no moment. A moment that gains under 0.01 eV is dropped. That form, and up to two within 0.2 eV of it, were then relaxed with their symmetry held in a large cell of 216 sites at the crystal's own lattice, which chose between them. The resistivity is that of a lone defect in the infinite metal, to all orders in the large cell's self-consistent potential (on 4×4×4 k-points), and is averaged over its equivalent sites and orientations. One at.% is one defect for each 100 of the crystal's atoms. PBEsol, RPBE and LAK take the same structure, scaled to their own volume of the crystal. It's the cold, dilute limit, with no phonons, clusters or Kondo effect, and with no spin–orbit coupling unless that is named.", "our tests": "In our r²SCAN tests on about ten symmetric defects in six good metals, a denser mesh or a smearing of 0.04 eV changed the resistivity by at most 2%, and a cell of half the size by at most 4% (or 5% for one very weak scatterer). On 28 impurities' places, about twice as many fresh starts of the same kinds found nothing lower by more than about 0.01 eV, but other kinds of start often did. The functionals' spread is no bound on the error. Where H, B, C, N, O, F, P, S, Cl or Ar stands for a host atom, it was also searched from farther off that site. That found a lower form or pair at about one site in five, as their records say. Other guests had that search only in a few roomy hosts. About 600 of the searched sites also had a wider search in VASP, which led to a still lower form or pair at about 4% of them, so some of the rest probably have one too.", "lab check": "This method passed its lab check on elemental metals. The main method differed from the measured residual resistivities of 67 solutes and vacancies, in 12 elemental metals, by 30% on average, where our limit for passing is 35%. The 6 vacancies were off by a factor of 1.6 on average (5 too high), and the 12 solutes in cobalt by a factor of 1.6 on average (11 too low). The worst was a magnetic solute, too low by a factor of 4.9 in r²SCAN, but within a quarter in three other functionals. The main method differed from 6 less certain values, among them Ru's only two, by a factor of 2.3 on average. We found no measurement for Rh, Ir or a compound.", "host": {"formula": "RhAl", "structure": "CsCl type", "space group": "Pm-3m (221)", "a, b and c in r²SCAN, Å": [2.979, 2.979, 2.979]}, "defects": [{"defect": "Mg on the Rh site", "the added resistivity in the dilute limit, in µΩ·cm per at.%, as a mean over directions": {"r²SCAN": 7.89, "PBEsol": 7.76, "RPBE": 7.83, "LAK": 8.41}, "the methods' range, as % of their mean": 8, "that resistivity from the small cell, in r²SCAN": {"relaxed": 6.97, "with the host's atoms left on their sites": 6.53}, "the relaxed defect, in r²SCAN": {"nearest atoms' distances from it, Å (and those of their sites in the perfect crystal)": ["8 Al at 2.66 (2.58)", "6 Rh at 2.96 (2.98)"], "largest move of a host atom, Å": 0.08, "swelling of the crystal at a fixed number of sites, Å³, from the stress": 5.9, "Bader charge, e": 1.59, "host atoms' median Bader charges, e": {"Rh": -2.14, "Al": 2.15}}, "search": {"starts": 1}}, {"defect": "Mg on the Al site", "the added resistivity in the dilute limit, in µΩ·cm per at.%, as a mean over directions": {"r²SCAN": 0.738, "PBEsol": 0.703, "RPBE": 0.713, "LAK": 0.763}, "the methods' range, as % of their mean": 8, "that resistivity from the small cell, in r²SCAN": {"relaxed": 0.824, "with the host's atoms left on their sites": 1.04}, "the relaxed defect, in r²SCAN": {"nearest atoms' distances from it, Å (and those of their sites in the perfect crystal)": ["8 Rh at 2.63 (2.58)", "6 Al at 2.97 (2.98)"], "largest move of a host atom, Å": 0.05, "swelling of the crystal at a fixed number of sites, Å³, from the stress": 1.8, "Bader charge, e": 1.62, "host atoms' median Bader charges, e": {"Rh": -2.14, "Al": 2.15}}, "search": {"starts": 1}}], "where it sits": {"about": "Each place's energy over the lowest one's, in eV, with any host atom that it replaces returned to the crystal. Vibrations are left out, and this doesn't say how much dissolves. The energies depend on the host's chemical potentials, and are given at the two outer bounds, where one of its own point defects costs nothing. A compound that forms a second phase first can stop an eV or more short of either. A functional is left out if those defects lack it, or if in it they would form by themselves. A place that is lowest at both bounds is lowest at any composition, and otherwise these don't settle it. From the small cell to the large one, the difference between the host's two chemical potentials moves in r²SCAN by about 0.4 eV at the bound that is rich in Rh and 0.4 eV at the bound that is rich in Al, so these energies may not have converged.", "at the bound that is rich in Rh": {"on the Rh site": {"r²SCAN": 4.12, "PBEsol": 4.33, "RPBE": 3.78}, "on the Al site": {"r²SCAN": 0.0, "PBEsol": 0.0, "RPBE": 0.0}}, "at the bound that is rich in Al": {"on the Al site": {"r²SCAN": 0.0, "PBEsol": 0.0, "RPBE": 0.0}}, "halfway between those": {"on the Rh site": {"r²SCAN": 2.48, "PBEsol": 2.49, "RPBE": 2.27}, "on the Al site": {"r²SCAN": 0.0, "PBEsol": 0.0, "RPBE": 0.0}}}, "series": ["The resistivity of Mg in place of an atom in conductors for wiring", "The resistivity of foreign atoms on the Rh site of RhAl", "The resistivity of foreign atoms on the Al site of RhAl"], "structures, in r²SCAN": {"crystal": {"primitive vectors, Å": [[2.979, 0.0, 0.0], [0.0, 2.979, 0.0], [0.0, 0.0, 2.979]], "atoms, Å": ["Rh 0 0 0", "Al 1.4895 1.4895 1.4895"], "supercell, in primitive vectors": [[3, 3, 3], [-3, 3, -3], [-3, 3, 3]]}, "Mg on the Rh site": {"place in the crystal, Å": [0.0, 0.0, 0.0], "nearest atoms, from there": ["Mg 0 0 0", "Al 1.536 1.536 -1.536", "Al -1.536 -1.536 1.536", "Al 1.536 1.536 1.536", "Al 1.536 -1.536 1.536", "Al 1.536 -1.536 -1.536", "Al -1.536 -1.536 -1.536", "Al -1.536 1.536 -1.536", "Al -1.536 1.536 1.536", "Rh 0 0 2.957", "Rh 0 0 -2.957", "Rh 2.957 0 0", "Rh 0 2.957 0", "Rh 0 -2.957 0", "Rh -2.957 0 0", "Rh 2.987 -2.987 0", "Rh 0 2.987 -2.987", "Rh 2.987 0 2.987", "Rh 2.987 0 -2.987", "Rh 2.987 2.987 0", "Rh -2.987 2.987 0", "Rh -2.987 -2.987 0", "Rh -2.987 0 2.987", "Rh 0 2.987 2.987", "Rh 0 -2.987 2.987", "Rh 0 -2.987 -2.987", "Rh -2.987 0 -2.987"]}, "Mg on the Al site": {"place in the crystal, Å": [1.489, 1.489, 1.489], "nearest atoms, from there": ["Mg 0 0 0", "Rh -1.516 -1.516 1.516", "Rh 1.516 -1.516 1.516", "Rh 1.516 -1.516 -1.516", "Rh 1.516 1.516 -1.516", "Rh -1.516 -1.516 -1.516", "Rh -1.516 1.516 -1.516", "Rh -1.516 1.516 1.516", "Rh 1.516 1.516 1.516", "Al 0 0 2.967", "Al 0 0 -2.967", "Al 2.967 0 0", "Al 0 2.967 0", "Al 0 -2.967 0", "Al -2.967 0 0", "Al 2.979 -2.979 0", "Al 0 2.979 -2.979", "Al 2.979 0 2.979", "Al 2.979 0 -2.979", "Al 2.979 2.979 0", "Al -2.979 2.979 0", "Al -2.979 -2.979 0", "Al -2.979 0 2.979", "Al 0 2.979 2.979", "Al 0 -2.979 2.979", "Al 0 -2.979 -2.979", "Al -2.979 0 -2.979"]}}, "run_times": ["r²SCAN relaxation of the perfect crystal in our DFT code (2 atoms): 7 s on 8 vCPUs (AMD EPYC).", "r²SCAN relaxations from several starts, without symmetry, in our DFT code, 2 runs (64 atoms): 359 to 1,033 s each on 16 vCPUs (Intel Xeon).", "r²SCAN search for lower electronic states in our DFT code, 2 runs (64 atoms): 209 to 411 s each on 16 vCPUs (AMD EPYC 9755, Intel Xeon).", "PBEsol stresses of the perfect crystal, for its volume, in our DFT code (2 atoms): 11 s on 8 vCPUs (AMD EPYC).", "PBEsol search for lower electronic states in our DFT code, 2 runs (64 atoms): 63 to 112 s each on 16 vCPUs (AMD EPYC, Intel Xeon 6975P-C).", "RPBE stresses of the perfect crystal, for its volume, in our DFT code (2 atoms): 11 s on 8 vCPUs (AMD EPYC).", "RPBE search for lower electronic states in our DFT code, 2 runs (64 atoms): 80 to 112 s each on 16 vCPUs (AMD EPYC, Intel Xeon 6975P-C).", "r²SCAN relaxation in our DFT code, 2 runs (216 atoms): 100 to 201 s each on 16 vCPUs (Intel Xeon, Intel Xeon 6975P-C).", "r²SCAN residual resistivity in our DFT code, 6 runs (64 to 216 atoms): 27 to 619 s each on 16 vCPUs (AMD EPYC, AMD EPYC 9755, Intel Xeon, Intel Xeon 6975P-C).", "PBEsol residual resistivity in our DFT code, 2 runs (216 atoms): 346 to 455 s each on 16 vCPUs (AMD EPYC 9755, Intel Xeon).", "RPBE residual resistivity in our DFT code, 2 runs (216 atoms): 205 to 444 s each on 16 vCPUs (AMD EPYC, Intel Xeon).", "LAK stresses of the perfect crystal, for its volume, in our DFT code (2 atoms): 11 s on 8 vCPUs (AMD EPYC).", "LAK residual resistivity in our DFT code, 2 runs (216 atoms): 269 to 351 s each on 16 vCPUs (AMD EPYC, Intel Xeon 6975P-C).", "r²SCAN single point on the perfect supercell in our DFT code, 2 runs (64 to 216 atoms): 6 to 29 s each on 16 vCPUs (AMD EPYC).", "PBEsol single point on the perfect supercell in our DFT code (216 atoms): 36 s on 16 vCPUs (AMD EPYC).", "RPBE single point on the perfect supercell in our DFT code (216 atoms): 29 s on 16 vCPUs (AMD EPYC).", "r²SCAN stresses of the perfect crystal, for its volume, in our DFT code (2 atoms): 8 s on 8 vCPUs (AMD EPYC)."]}